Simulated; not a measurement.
{"formula": "PtAg6Au5", "space_group": "C2/m", "property": "plasma frequency and Fermi velocity", "method": {"name": "r²SCAN", "program": "The DFT code and BoltzTraP2 26.3.1", "known_error": "In our tests on 28 metals, its plasma frequencies missed the measured ones by 13% in the median and were mostly too high, most of all in the magnets Fe and FeSn, at 1.7 and 2.6 times the measured."}, "notes": ["BoltzTraP2 interpolated the bands from 6354 irreducible k-points. The sums over the Fermi surface are at 300 K, without spin–orbit coupling. The plasma frequency is Drude's, unscreened. All electrons are taken to have one mean free path λ, which isn't calculated. Correlations that make electrons heavier are left out."], "structure": {"cell": {"a": 9.68, "b": 8.742, "c": 4.95, "beta": 100.93}, "sites": [["Pt", "2a", 0, 0, 0], ["Ag", "4i", 0.2495, 0, 0.7539], ["Ag", "8j", 0.2486, 0.1653, 0.25], ["Au", "2d", 0, 0.5, 0.5], ["Au", "4g", 0, 0.3304, 0], ["Au", "4h", 0, 0.1646, 0.5]], "relaxed_in": "r²SCAN", "starting_structure": "a calculated one from the Alexandria database"}, "values": {"plasma_frequency_eV": 7.03, "rms_fermi_velocity_1e5_m_per_s": 11.2, "resistivity_times_mean_free_path_1e-16_ohm_m2": 11.5, "lowest_plasma_frequency_eV": 6.61, "highest_plasma_frequency_eV": 7.7, "resistivity_times_mean_free_path_along_best_axis_1e-16_ohm_m2": 9.77, "resistivity_times_mean_free_path_along_worst_axis_1e-16_ohm_m2": 13.0}, "ground_state": {"method": "r²SCAN", "program": "dft", "energy_above_hull_meV_per_atom": 24, "magnetic_order": "none"}, "notes_on_the_results": {"notes": ["The plasma frequency is 7.70 eV at 5° from the normal to the ab plane, 6.73 along b and 6.61 at 5° from a, with a root mean square of 7.03. On their own k-mesh, these sums have 0.26 states per eV and atom at the Fermi level.", "The resistivity times λ is 9.77 × 10⁻¹⁶ Ω m² at 2° from the normal to the ab plane, 12.3 along b and 13.0 at 2° from a, with a harmonic mean of 11.5."]}, "run_times": {"this_property": ["r²SCAN single point with band energies, 20 runs (12 atoms, 252 k-points): from 11 s (bands at 306 k-points) to 80 s (bands at 763 k-points) on 16 vCPUs, summing to 12 min.", "BoltzTraP2, band interpolation and Boltzmann transport, 4 runs (12 atoms, 6 bands): from 9 s (792 irreducible k-points) to 31 s (2,289 irreducible k-points) on 4 vCPUs (AMD EPYC), summing to 61 s.", "BoltzTraP2, band interpolation and Boltzmann transport (12 atoms, 6 bands, 6,354 irreducible k-points): 1.8 min on 32 vCPUs (Intel Xeon).", "Together these used 4.3 vCPU-hours."]}}